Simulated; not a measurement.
{"formula": "Na3Rh(NO2)6", "space_group": "R-3m", "property": "band gap", "method": {"name": "HSE06, without phonons or spin–orbit coupling, but for the values that name the coupling", "program": "dft"}, "notes": ["If this gap lies between the filled and the empty d levels of Rh, excitations within that shell can absorb light far below it.", "HSE06's band edges were sought on its k-mesh, at points where the ground state's bands lie at or near their edges, and where its own levels pointed to a narrower gap. So a place that symmetry doesn't fix is usually taken from those bands, and is only rough.", "Coordinates of k are in the reciprocal axes of the conventional cell."], "values": {"band_gap_eV": 4.42, "gap_type": "direct", "valence_top_at": "near k = (0.18, 0, 1.24)", "conduction_bottom_at": "near k = (0.18, 0, 1.24)", "least_direct_gap_eV": 4.42, "band_gap_with_spin_orbit_eV": 4.4}, "structure": {"cell": {"a": 7.945, "c": 14.718}, "sites": [["Na", "3a", 0, 0, 0], ["Na", "6c", 0, 0, 0.2328], ["Rh", "3b", 0, 0, 0.5], ["N", "18h", 0.1259, 0.8741, 0.5773], ["O", "18h", 0.1244, 0.8756, 0.6607], ["O", "18h", 0.1283, 0.8717, 0.1291]], "relaxed_in": "r²SCAN", "starting_structure": "a measured one from the Crystallography Open Database"}, "ground_state": {"method": "r²SCAN", "program": "dft", "energy_above_hull_meV_per_atom": 65, "band_gap_eV": 3.01, "magnetic_order": "none"}, "notes_on_the_results": {"notes": ["The valence bands are as high at the zone-boundary point k = (0, 0, 1.5), to within 0.01 eV.", "The gap with spin–orbit coupling is HSE06's, less the 0.02 eV that the coupling takes from the gap in r²SCAN on this structure."], "on_the_method": {"known_error": "In our tests on 13 compounds of Ru, Rh or Os without moments, to which it gave under 2.3 eV, HSE06's gap was always wider than the measured one, by 0.35 eV on average."}}, "run_times": {"this_property": ["HSE06 single point with band energies (22 atoms, 3×3×3 k-mesh, bands at 6 k-points): 23 s on 16 vCPUs (AMD EPYC).", "r²SCAN+SOC single point with band energies (22 atoms, 50 k-points, with a search for the band edges over many further k-points): 16 s on 16 vCPUs (AMD EPYC).", "Together these used 10 vCPU-minutes.", "Of these, the runs added for a study of the band edges with spin–orbit coupling (methods run: r²SCAN+SOC) used 4.3 vCPU-minutes.", "A calculation may also rest on runs that weren't added for it."]}}